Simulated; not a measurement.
{"formula": "Zr2NiAl3", "space_group": "R-3m", "property": "surface energy and work function", "of": {"face": "(0 1 -1 2)", "terminations": ["Zr, with 2 Al at 0.91 Å beneath it as cut", "NiAl, with Zr at 0.93 Å beneath it as cut"]}, "method": {"name": "r²SCAN on a slab", "program": "dft", "known_error": "In our r²SCAN tests on four faces of Fe and Ni, work functions were 0.25 to 1.0 eV too low, and Fe's mean surface energy matched measurement; other magnets' are untested."}, "notes": ["The slab was started in the crystal's magnetic order, and no other was tried at the face.", "The surface stress is rough: in our test on one face of a metal, it went from 0.8 to 1.9 N/m with the mesh and the thickness.", "The moments are sizes, for each element's outermost atoms, however deep those lie. Each is within a sphere whose radius is about 0.4 of its atom's shortest bond, so a change in that bond at the face changes the value by that alone.", "The slab's two sides differ, so its energy and stress are their means, and any pair of numbers is in the order of the terminations.", "The slab is bare and stoichiometric. A learned potential (PET-OMat) chose its cut and starting positions, from which r²SCAN relaxed it, with its middle held. A reconstruction may have been missed, and no other thickness was tried."], "caution": "The crystal's structure or ground state is in some doubt; see the notes after the results.", "values": {"mean_surface_energy_J_per_m2": 2.07, "work_function_eV": [3.17, 4.41], "mean_tensile_surface_stress_averaged_over_directions_N_per_m": 1.5, "outer_atoms_move_out_from_slab_middle_A": [{"Zr": -0.19}, {"Ni": -0.39, "Al": 0.01}], "moment_within_spheres_of_topmost_atoms_μB": [{"Zr": 0.52, "Ni": 0.4}, {"Zr": 0.32, "Ni": 0.28}], "their_moment_within_spheres_in_the_crystal_μB": [{"Zr": 0.37, "Ni": 0.43}, {"Zr": 0.37, "Ni": 0.43}]}, "structure": {"cell": {"a": 5.257, "c": 12.473}, "sites": [["Zr", "6c", 0, 0, 0.3734], ["Ni", "3a", 0, 0, 0], ["Al", "9d", 0.5, 0, 0.5]], "relaxed_in": "r²SCAN", "starting_structure": "a calculated one from the Materials Project", "slab": {"atoms": 36, "thickness_A": 11.0, "surface_cell": {"a": 5.26, "b": 10.3, "gamma": 90.0}}}, "ground_state": {"method": "r²SCAN", "program": "dft", "energy_above_hull_meV_per_atom": 8, "magnetic_order": "antiferromagnetic"}, "notes_on_the_results": {"notes": ["The cut breaks 25.9 Zr–Al (2.99 to 3.07 Å), 11.1 Zr–Ni (3.08 Å), 7.4 Al–Al (2.63 Å), 7.4 Ni–Al (2.57 Å) and 7.4 Zr–Zr (3.16 to 3.20 Å) bonds per nm², for the two new faces together.", "Another cut of this face gives 2.02 J/m², as the mean of its two sides.", "Another cut of this face gives 2.08 J/m².", "The remaining notes are on the crystal's structure and ground state.", "DFT often gives a metal weak moments that the real one lacks, so this one's may not be real."]}, "run_times": {"this_property": ["The learned potential PET-OMat, first guess at the structure, which DFT may not use (12 atoms): 9 s on 4 vCPUs (Intel Xeon).", "The learned potential PET-OMat, screening and relaxations of candidate slabs, 4 runs (at most 96 atoms): from 40 s (1 face) to 2.2 min (12 faces) on 16 vCPUs (Intel Xeon), summing to 4.5 min.", "r²SCAN relaxation in a fixed cell, 5 runs (spin-polarised, cell with vacuum): from 30 s (24 atoms, 49 k-points, 5 steps) to 3.6 min (72 atoms, 16 k-points, 5 steps) on 16 vCPUs, summing to 8.5 min.", "r²SCAN single point, 9 runs (spin-polarised): from 21 s (12 atoms, 968 k-points) to 9.2 min (72 atoms, 36 k-points, cell with vacuum) on 16 vCPUs, summing to 21 min.", "Together these used 9.1 vCPU-hours.", "These runs were for 5 cuts of its faces together."]}}